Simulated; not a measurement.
{"formula": "ScPd2Sb", "space_group": "Pmmn", "property": "band gap", "method": {"name": "HSE06, without phonons or spin–orbit coupling, but for the values that name the coupling", "program": "dft", "known_error": "In our tests HSE06 closed several narrow gaps, of up to 0.3 eV, and an optical one of 0.75 eV. A zero can also be false where the real crystal has a lower symmetry."}, "values": {"band_gap_eV": 0.0, "band_gap_with_spin_orbit_eV": 0.0}, "structure": {"origin_choice": 2, "cell": {"a": 4.822, "b": 5.976, "c": 4.91}, "sites": [["Sc", "2a", 0.25, 0.25, 0.2052], ["Pd", "4e", 0.25, 0.0031, 0.686], ["Sb", "2b", 0.25, 0.75, 0.207]], "relaxed_in": "r²SCAN", "starting_structure": "a calculated one from the Alexandria database"}, "ground_state": {"method": "r²SCAN", "program": "dft", "energy_above_hull_meV_per_atom": 78, "band_gap_eV": 0.0, "band_gap_with_spin_orbit_eV": 0.0, "magnetic_order": "none"}, "notes_on_the_results": {"notes": ["The valence and conduction bands overlap, by at least 0.58 eV.", "When HSE06 is made self-consistent with spin–orbit coupling, any gap is still under 0.05 eV."]}, "run_times": {"this_property": ["HSE06 single point with band energies (8 atoms, 108 k-points, bands at 10 k-points): 27 s on 16 vCPUs (AMD EPYC).", "HSE06+SOC single point with band energies (8 atoms, 108 k-points, bands at 3 k-points): 1.9 min on 32 vCPUs (AMD EPYC).", "Together these used 66 vCPU-minutes."]}}